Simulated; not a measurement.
{"formula": "BaZrSiO5", "space_group": "C2/c", "property": "elastic stiffness", "method": {"name": "r²SCAN, from the stresses under small strains with the atoms relaxed, at 0 K", "program": "dft", "known_error": "In our tests of r²SCAN on semiconductors and insulators without moments, the bulk modulus was typically 6% from the measured one (167 crystals), and the shear modulus 4%, mostly too high (57)."}, "notes": ["The remaining notes are on the crystal's structure and ground state.", "The gap in r²SCAN is typically 20 to 30% too narrow, by our tests."], "caution": "Some of these results are doubtful; see the notes after them.", "values": {"bulk_modulus_GPa": null, "shear_modulus_GPa": null, "young_modulus_GPa": null, "poisson_ratio": null, "elastically_stable": null, "elastic_constants_GPa": null, "density_g_per_cm3": 4.86}, "structure": {"cell": {"a": 7.049, "b": 9.432, "c": 7.565, "beta": 113.78}, "sites": [["Ba", "4e", 0, 0.335, 0.25], ["Zr", "4a", 0, 0, 0], ["Si", "4e", 0, 0.6879, 0.25], ["O", "4e", 0, 0.0684, 0.25], ["O", "8f", 0.0854, 0.2103, 0.6199], ["O", "8f", 0.1847, 0.4172, 0.8939]], "relaxed_in": "r²SCAN", "starting_structure": "a calculated one from the Alexandria database"}, "ground_state": {"method": "r²SCAN", "program": "dft", "energy_above_hull_meV_per_atom": 45, "magnetic_order": "none"}, "notes_on_the_results": {"notes": ["A strain of about 1% moves atoms by up to 0.20 Å, too far for the stresses to be taken as linear in it, so there are no reliable elastic constants. The crystal is very soft along that motion, or unstable. Atoms of the site O1, counting that element's sites in the structure's order, move furthest, one of them roughly along [201], under the strain ε₂ = −1%, ε₄ = +1.5% (x along a and y in the plane of a and b).", "A linear fit to the stresses all the same gives, in GPa, C₁₁ = 195, C₁₂ = 60.2, C₁₃ = 66.3, C₂₂ = 276, C₂₃ = 80.2, C₃₃ = 196, C₄₄ = −63.4, C₅₅ = 78.2, C₆₆ = 47.1, C₁₅ = 45.9, C₂₅ = 4.2, C₃₅ = −22.9, C₄₆ = 32.9 (atoms relaxed under strains of about 1%, x along a and y in the plane of a and b). By those the crystal would be mechanically unstable, but such a fit can't show that it is. These numbers may be far off, and don't count as results."]}, "run_times": {"this_property": ["r²SCAN relaxation in a fixed cell for the elastic constants, 8 runs (16 atoms, 84 k-points): from 11 s (5 steps) to 23 s (6 steps) on 16 vCPUs (AMD EPYC), summing to 2.1 min."]}}